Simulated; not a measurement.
{"formula": "ScAuSi", "space_group": "P-6m2", "property": "Bader charges", "method": {"name": "r²SCAN, with Bader's analysis of the density", "program": "our DFT code", "known_error": "In our tests on over 100 crystals, our DFT code's and VASP's mean charges of an element differed by 0.01 e in the median, and by about 0.3 e at most, in perchlorates, where our DFT code's match a calculation with all the electrons."}, "notes": ["Sites are numbered by element in the order of the structure's list, and are given only where an element's atoms differ by 0.05 e or more.", "A Bader charge is not an oxidation state: in a salt it's usually smaller, and in an alloy it also counts how the atoms share the space.", "Our own script averages the atoms' charges, and gives any maximum of the density on a bond between two like atoms of a non-metal or metalloid to those atoms.", "Electrons between the atoms, as in an electride, count as an atom's unless the density has a maximum there.", "The values leave out spin–orbit coupling."], "values": {"mean_charges_e": {"Sc": 1.63, "Au": -1.51, "Si": -0.12}, "charges_of_unlike_sites_e": {"Sc1": 1.68, "Sc2": 1.57}, "mean_basin_volumes_Å3": {"Sc": 10.9, "Au": 24.9, "Si": 17.2}}, "structure": {"cell": {"a": 4.222, "c": 6.87}, "sites": [["Sc", "1a", 0, 0, 0], ["Sc", "1b", 0, 0, 0.5], ["Au", "2h", "1/3", "2/3", 0.2146], ["Si", "2i", "2/3", "1/3", 0.296]], "relaxed_in": "r²SCAN", "starting_structure": "a measured one from the Crystallography Open Database"}, "ground_state": {"method": "r²SCAN", "program": "our DFT code", "energy_above_hull_meV_per_atom": 0, "magnetic_order": "none"}, "notes_on_the_results": {"notes": ["The remaining notes are on the crystal's structure and ground state.", "Spin–orbit coupling takes the ground state's density of states at the Fermi level from 0.12 to 0.15 per eV per atom."]}, "run_times": {"this_property": ["Our DFT code, r²SCAN single point with Bader charges (6 atoms, 1,008 k-points): 22 s on 4 vCPUs (Intel Xeon)."]}}